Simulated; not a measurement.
{"formula": "LaNi9Zn2", "space_group": "P4/mbm", "property": "Bader charges", "method": {"name": "r²SCAN, with Bader's analysis of the density", "program": "our DFT code", "known_error": "In our tests on over 100 crystals, our DFT code's and VASP's mean charges of an element differed by 0.01 e in the median, and by about 0.3 e at most, in perchlorates, where our DFT code's match a calculation with all the electrons."}, "notes": ["Sites are numbered by element in the order of the structure's list, and are given only where an element's atoms differ by 0.05 e or more.", "A Bader charge is not an oxidation state: in a salt it's usually smaller, and in an alloy it also counts how the atoms share the space.", "Our own script averages the atoms' charges, and gives any maximum of the density on a bond between two like atoms of a non-metal or metalloid to those atoms.", "Electrons between the atoms, as in an electride, count as an atom's unless the density has a maximum there.", "The remaining notes are on the crystal's structure and ground state.", "r²SCAN can give a metal moments that are too large, or that the real one lacks, and can choose the wrong order."], "values": {"mean_charges_e": {"La": 1.47, "Ni": -0.22, "Zn": 0.26}, "charges_of_unlike_sites_e": {"Ni1": -0.1, "Ni2": -0.18, "Ni3": -0.29}, "mean_basin_volumes_Å3": {"La": 19.0, "Ni": 12.2, "Zn": 12.6}}, "structure": {"cell": {"a": 8.069, "c": 4.735}, "sites": [["La", "2a", 0, 0, 0], ["Ni", "2c", 0, 0.5, 0.5], ["Ni", "8j", 0.0674, 0.2139, 0.5], ["Ni", "8k", 0.1774, 0.6774, 0.2449], ["Zn", "4g", 0.3841, 0.8841, 0]], "relaxed_in": "r²SCAN", "starting_structure": "a calculated one from the Alexandria database"}, "ground_state": {"method": "r²SCAN", "program": "our DFT code", "energy_above_hull_meV_per_atom": 25, "magnetic_order": "ferromagnetic"}, "run_times": {"this_property": ["Our DFT code, r²SCAN single point with Bader charges (24 atoms, 300 k-points, spin-polarised): 3.1 min on 16 vCPUs (Intel Xeon)."]}}